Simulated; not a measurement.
{"formula": "Ba2MgSeO6", "space_group": "Fm-3m", "property": "Seebeck coefficient against doping and temperature", "of": {"carriers": "holes"}, "method": {"name": "Boltzmann equation at a constant relaxation time, on HSE06's bands with spin–orbit coupling, as our own script fitted them to its levels and r²SCAN's", "program": "The DFT code and BoltzTraP2 26.3.1", "known_error": "In our only tests with gaps over 1 eV in r²SCAN, on three oxides and TiCoSb, whose gaps reach 2.2 eV, it fell short of all 14 measured coefficients, typically by a third."}, "notes": ["BoltzTraP2 interpolated the bands from 69 k-points that symmetry leaves distinct, and misses further points near the edges by about 1 meV.", "Each mass is that of one parabolic band with as many holes and the same conductivity or Seebeck coefficient.", "While one sign of carrier conducts, the coefficient depends on how the relaxation time changes with energy, and not on its length. The second set of values has scattering in proportion to the density of states, which in doped crystals missed measurements by more, nearly always falling short, and sometimes had the wrong sign.", "Doping only moves the Fermi level in the static crystal's bands, which is crude at 10²¹ per cm³. Phonon drag and polarons are left out, and whether the crystal can be so doped or so heated isn't calculated.", "The remaining notes are on the crystal's structure and ground state.", "The gap in r²SCAN is typically 20 to 30% too narrow, by our tests."], "caution": "Some of these results are doubtful; see the notes after them.", "structure": {"cell": {"a": 7.967}, "sites": [["Ba", "8c", 0.25, 0.25, 0.25], ["Mg", "4a", 0, 0, 0], ["Se", "4b", 0.5, 0.5, 0.5], ["O", "24e", 0.2701, 0, 0]], "relaxed_in": "r²SCAN", "starting_structure": "a calculated one from the Alexandria database"}, "values": {"net_doping_per_cm3": [1e+18, 1e+19, 1e+20, 1e+21], "seebeck_coefficient_microvolt_per_K": {"300 K": [744, 546, 350, 165], "600 K": [819, 620, 422, 226], "900 K": [858, 659, 461, 264]}, "seebeck_coefficient_with_scattering_by_density_of_states_microvolt_per_K": {"300 K": [671, 473, 282, 127], "600 K": [775, 577, 380, 191], "900 K": [823, 624, 426, 231]}, "conductivity_over_relaxation_time_1e18_per_ohm_m_s": {"300 K": [0.013, 0.13, 1.3, 13], "600 K": [0.011, 0.11, 1.1, 11], "900 K": [0.0098, 0.098, 0.98, 9.5]}, "fermi_level_below_the_valence_band_top_eV": {"300 K": [-0.15, -0.09, -0.03, 0.04], "600 K": [-0.37, -0.25, -0.13, 0.0], "900 K": [-0.6, -0.42, -0.25, -0.06]}, "conductivity_mass_in_electron_masses": {"300 K": [2.2, 2.2, 2.2, 2.3], "600 K": [2.5, 2.5, 2.5, 2.6], "900 K": [2.9, 2.9, 2.9, 3.0]}, "seebeck_mass_in_electron_masses": {"300 K": [7.0, 7.0, 7.0, 7.0], "600 K": [6.2, 6.2, 6.2, 6.0], "900 K": [5.6, 5.6, 5.6, 5.5]}, "highest_power_factor_over_relaxation_time_1e10_W_per_m_K2_s": {"300 K": 34, "600 K": 57, "900 K": 66}, "doping_at_that_power_factor_per_cm3": {"300 K": 1e+21, "600 K": 1e+21, "900 K": 1e+21}, "seebeck_coefficient_at_that_power_factor_microvolt_per_K": {"300 K": 165, "600 K": 226, "900 K": 264}, "gap_of_these_bands_eV": 2.64}, "ground_state": {"method": "r²SCAN", "program": "dft", "energy_above_hull_meV_per_atom": 36, "magnetic_order": "none"}, "notes_on_the_results": {"notes": ["The bands are r²SCAN's, corrected by a fit to HSE06's own levels at 38 k-points. Near the edges the fit misses a point that is left out of it by about 1 meV, on average.", "The bands have a gap of 2.64 eV, against a gap of 1.52 eV in r²SCAN with spin–orbit coupling.", "Within 0.3 eV of their top, the valence bands have maxima at Γ (one valley, shared by 2 bands) and at Γ (one valley, 0.02 eV lower).", "The highest power factor is sought among the dopings of 10¹⁷ to 10²¹ per cm³ that give the coefficient the carriers' own sign, and leave the Fermi level within 0.5 eV of the gap. At 300, 600 and 900 K it is still rising at one of those limits."]}, "run_times": {"this_property": ["r²SCAN+SOC single point with band energies, 3 runs (10 atoms, 4×4×4 k-mesh): from 8 s (bands at 8 k-points) to 16 s (bands at 20 k-points) on 4 vCPUs (AMD EPYC), summing to 34 s.", "r²SCAN+SOC single point with band energies (10 atoms, 4×4×4 k-mesh, bands at 67 k-points): 10 s on 16 vCPUs (AMD EPYC).", "Gaussian-process model of a hybrid's correction to the bands, 3 runs: 1 s each on 4 vCPUs (AMD EPYC), summing to 3 s.", "HSE06+SOC single point with band energies, 2 runs (10 atoms, 4×4×4 k-mesh, light settings): 51 s (bands at 18 k-points) and 65 s (bands at 12 k-points) on 16 vCPUs (AMD EPYC).", "BoltzTraP2, band interpolation and Boltzmann transport (10 atoms, 7 bands, 69 irreducible k-points): 5 s on 4 vCPUs (AMD EPYC).", "BoltzTraP2, band interpolation and search for valleys (10 atoms, 7 bands, 69 irreducible k-points): 3 s on 4 vCPUs (AMD EPYC).", "Together these used 37 vCPU-minutes."]}}